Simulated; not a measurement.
{"formula": "CaSc2Ga6", "space_group": "Immm", "property": "orbital make-up of the electronic states", "method": {"name": "r²SCAN, with Löwdin's projections of the states", "program": "our DFT code", "known_error": "In our tests on 61 crystals, our DFT code and VASP agreed within 0.05 eV on a centre and 1 point on a share nine times in ten, but another choice of orbitals often changes a share by 10 to 60% of itself, and typically moves a centre by 0.1 eV, or by 0.3 for an early metal's d and 0.7 for a metal's p."}, "notes": ["Our DFT code projects the states on free atoms' orbitals, made orthogonal by Löwdin's method, and our own script averages over energy, so counts and shares are approximate.", "A shell's centre is the mean energy of the middle 80% of its filled states, over all its element's atoms, and its marks are the means around their 10% and 90% points. Its count includes its share of the bonds, so a formally empty shell has one too.", "Energies are from the Fermi level, and states are counted down to −17 eV. A shell may have gaps between its marks, so its centre is a mean and needn't be a level. Weight in a distant band can pull a mark far out, and the centre too.", "Densities of states are of both spins, and are converged to about 5%, except beside narrow peaks and in dips. Those at the Fermi level are averaged over about 0.1 eV, so beside a steep edge they take in its tail.", "The rest of the states lies in shells that aren't named, such as most elements' outer s, or in no orbital, as between the atoms. Most metals' empty p shells aren't projected on, so their neighbours' counts and shares take in part of that weight.", "The empty d shell of Ca is projected on for the shares, and not for the counts.", "The d shells of Ca and Sc are wide enough to take in part of the neighbours' states, so their weight in the filled states and at the Fermi level can be too high."], "values": {"filled_shells": {"Sc 3d": {"electrons_per_atom": 1.9, "centre_eV": -1.95, "lower_mark_eV": -6.1, "upper_mark_eV": -0.4}, "Ga 4s": {"electrons_per_atom": 1.1, "centre_eV": -6.92, "lower_mark_eV": -9.4, "upper_mark_eV": -3.2}, "Ga 4p": {"electrons_per_atom": 2.4, "centre_eV": -2.95, "lower_mark_eV": -7.4, "upper_mark_eV": -1.0}}, "states_at_the_fermi_level_per_eV_per_atom": 0.23, "mean_states_per_eV_per_atom_in_ranges_from_the_fermi_level": {"−1.5 to 0 eV": 0.45, "−0.3 to 0 eV": 0.21, "0 to 0.3 eV": 0.25, "0 to 1.5 eV": 0.54}, "shares_at_the_fermi_level_percent": {"Sc 3d": 50, "Ga 4p": 31, "Ca 3d": 9, "Ga 4s": 5, "the rest": 5}, "states_at_the_fermi_level_per_eV_per_atom_of_its_element": {"Ca 3d": 0.19, "Sc 3d": 0.52, "Ga 4s": 0.018, "Ga 4p": 0.11}}, "structure": {"cell": {"a": 4.21, "b": 6.971, "c": 12.438}, "sites": [["Ca", "2a", 0, 0, 0], ["Sc", "4j", 0.5, 0, 0.3783], ["Ga", "4h", 0, 0.1789, 0.5], ["Ga", "8l", 0, 0.3051, 0.3099]], "relaxed_in": "r²SCAN", "starting_structure": "a calculated one from the Alexandria database"}, "ground_state": {"method": "r²SCAN", "program": "our DFT code", "energy_above_hull_meV_per_atom": 48, "magnetic_order": "none"}, "notes_on_the_results": {"notes": ["Within 1.5 eV of the Fermi level the density of states, per eV and atom and averaged over about 0.1 eV, is highest (0.94) at −1.20 eV. It stays above half of that from −2.38 to −0.93 eV, which reaches beyond those 1.5 eV. Within 1.5 eV of the Fermi level it is lowest (0.15) at −0.40 eV."]}, "run_times": {"this_property": ["Our DFT code, r²SCAN single point with density of states, 2 runs (9 atoms, 9×9×9 k-mesh, 17×17×17 k-mesh for the density of states): 60 to 63 s each on 16 vCPUs (Intel Xeon).", "Of these, the runs added for the analysis of the shells (methods run: r²SCAN) used 16 vCPU-minutes.", "Of these, the runs added for the analysis of the Fermi level (methods run: r²SCAN) used 17 vCPU-minutes.", "A calculation may also rest on runs that weren't added for it."]}}